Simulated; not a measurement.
{"formula": "EuRu4Sb12", "space_group": "Im-3", "property": "a calculation that gave no result", "of": "relaxed structure and ground state", "method": {"name": "BEEF-vdW", "program": "VASP 6.6.1", "in_general": "The crystal is relaxed with density functional theory in VASP, a plane-wave PAW code, using BEEF-vdW, a nonlocal van der Waals functional that was trained on molecules, solids and surfaces, with spin. DFT starts from a learned potential's guess (PET-MAD or PET-OMat) where that lies near the starting structure, and from the starting structure too where the guess goes far. A few collinear magnetic orders are tried wherever a moment survives, and the relaxation keeps the starting symmetry unless such an order lowers it. All this is at 0 K, for perfectly ordered crystals, without zero-point energy, spin–orbit coupling or a Hubbard U. VASP gives the energies, forces and stresses, and our own optimiser moves the atoms and the cell, with the stress corrected for the finite cutoff."}, "notes": ["Its times may leave out other runs that it had begun."], "structure": {"relaxed_in": null, "starting_structure": "a calculated one from the Materials Project", "before_relaxation": {"space_group": "Im-3", "cell": {"a": 9.341}, "sites": [["Eu", "2a", 0, 0, 0], ["Ru", "8c", 0.25, 0.25, 0.25], ["Sb", "24g", 0, 0.1584, 0.3419]]}}, "notes_on_the_results": {"notes": ["The electrons did not reach self-consistency."]}, "run_times": {"this_calculation": ["VASP, BEEF-vdW single point, 7 runs (spin-polarised): from 5.1 min (17 atoms, 3×3×3 k-mesh, light settings) to 4.2 h (34 atoms, 54 k-points) on 32 vCPUs (AMD EPYC), summing to 6.8 h.", "The learned potential PET-OMat, finite-difference Hessian to precondition DFT's relaxation (17 atoms): 11 s on 4 vCPUs (AMD EPYC).", "VASP, BEEF-vdW relaxation (17 atoms, 4×4×4 k-mesh, spin-polarised, 3 steps): 17 min on 32 vCPUs (AMD EPYC).", "VASP, BEEF-vdW single point with band energies, with its SCF unconverged, 2 runs (17 atoms, 108 k-points, spin-polarised): 61 min to 2.4 h each on 32 vCPUs (AMD EPYC).", "VASP, check of an input that wasn't run, unfinished: 2 s on 32 vCPUs (AMD EPYC).", "Together these used 334 vCPU-hours."]}}